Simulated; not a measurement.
{"formula": "Ba6PtTi5O18", "space_group": "P3m1", "property": "band gap", "method": {"name": "HSE06, without phonons or spin–orbit coupling, but for the values that name the coupling", "program": "dft", "known_error": "We have no test on such crystals, and in our tests on nine compounds of Pd, Pt or Ir without moments, none an oxide, fluoride or chloride, HSE06 missed the measured gap by 0.3 eV on average, either way."}, "notes": ["If this gap lies between the filled and the empty d levels of Pt, excitations within that shell can absorb light far below it.", "The change that spin–orbit coupling makes to the gap is from HSE06 made self-consistent with it."], "values": {"band_gap_eV": 3.54, "gap_type": "indirect", "valence_top_at": "L", "conduction_bottom_at": "A", "least_direct_gap_eV": 3.7, "least_direct_gap_at": "L", "band_gap_with_spin_orbit_eV": 3.37, "least_direct_gap_with_spin_orbit_eV": 3.54}, "structure": {"cell": {"a": 5.732, "c": 14.091}, "sites": [["Ba", "1a", 0, 0, 0], ["Ba", "1a", 0, 0, 0.3074], ["Ba", "1b", "1/3", "2/3", 0.1535], ["Ba", "1b", "1/3", "2/3", 0.6533], ["Ba", "1c", "2/3", "1/3", 0.4965], ["Ba", "1c", "2/3", "1/3", 0.8077], ["Pt", "1a", 0, 0, 0.7487], ["Ti", "1a", 0, 0, 0.5526], ["Ti", "1b", "1/3", "2/3", 0.3987], ["Ti", "1b", "1/3", "2/3", 0.9012], ["Ti", "1c", "2/3", "1/3", 0.0541], ["Ti", "1c", "2/3", "1/3", 0.2448], ["O", "3d", 0.1664, 0.8336, 0.4882], ["O", "3d", 0.1707, 0.8293, 0.8313], ["O", "3d", 0.4973, 0.5027, 0.3281], ["O", "3d", 0.5, 0.5, 0.9908], ["O", "3d", 0.8161, 0.1839, 0.1596], ["O", "3d", 0.8487, 0.1513, 0.6566]], "relaxed_in": "r²SCAN", "starting_structure": "a calculated one from the Materials Project"}, "ground_state": {"method": "r²SCAN", "program": "dft", "energy_above_hull_meV_per_atom": 0, "band_gap_eV": 2.33, "band_gap_with_spin_orbit_eV": 2.16, "magnetic_order": "none"}, "run_times": {"this_property": ["HSE06 single point with band energies, 2 runs (30 atoms): 48 s (9 k-points, bands at 4 k-points) and 1.8 min (36 k-points, bands at 3 k-points) on 16 vCPUs (AMD EPYC).", "HSE06+SOC single point with band energies (30 atoms, 9 k-points, bands at 4 k-points): 4.2 min on 32 vCPUs (AMD EPYC).", "Together these used 2.9 vCPU-hours."]}}